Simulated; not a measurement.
{"series": "Ions by the loss of Br from HfBrₙ, in the gas", "what_changes": "the number of Br ligands, n", "about": "These values are gathered from the members' own records, and the series may have further members that aren't given here. A pair of members is compared in the methods that have both. The methods disagree on it if two put it in opposite orders, each by more than any stated margin, and it's otherwise too close to tell if one is within that margin. Signs are counted likewise. A percentage is null where the mean size is within the margin. Agreement between methods doesn't show that they're right.", "quantities": [{"quantity": "the threshold at 0 K of dissociative attachment, with the electron on what is lost, in eV", "methods_and_checks": ["A threshold is the least energy that an electron has to bring for the parts at rest, with no barrier or resonance calculated, and a negative one means that the step gives out energy. Single points in PySCF, in a triple-zeta basis with diffuse functions (quadruple zeta for CCSD(T)), on ωB97X-D3(BJ) structures, with a shared spin–orbit shift and, unless the value is vertical, zero-point energy. A member may never have been made. Each ion has the lowest form that any start reached. Other isomers weren't searched for, and may lie lower. Thresholds of attachment aren't checked against measurements."], "members": [{"member": "e⁻ + HfBr → Hf + Br⁻", "note": "In the reference determinant of B2GP-PLYP-D3(BJ), HfBr is a mixture of spins (⟨S²⟩ is 0.94, against 0.75 for a pure doublet), which makes B2GP-PLYP-D3(BJ) less sure. One determinant may give only part of the spin–orbit lowering of the free Hf, so thresholds that produce it may be too high.", "ωB97M-V": 1.03, "PBE0-D3(BJ)": 1.08, "r²SCAN-D4": 1.09, "B2GP-PLYP-D3(BJ)": 1.17, "CCSD(T)": 1.12}, {"member": "e⁻ + HfBr2 → HfBr + Br⁻", "note": "In ωB97M-V, HfBr2 is a mixture of spins (⟨S²⟩ is 0.19, against 0.00 for a pure singlet), and no energy is corrected for that. In the reference determinant of B2GP-PLYP-D3(BJ), HfBr is a mixture of spins (⟨S²⟩ is 0.94, against 0.75 for a pure doublet), which makes B2GP-PLYP-D3(BJ) less sure.", "ωB97M-V": 1.3, "PBE0-D3(BJ)": 1.36, "r²SCAN-D4": 1.45, "B2GP-PLYP-D3(BJ)": 1.41, "CCSD(T)": 1.24}, {"member": "e⁻ + HfBr3 → HfBr2 + Br⁻", "note": "In ωB97M-V, HfBr2 is a mixture of spins (⟨S²⟩ is 0.19, against 0.00 for a pure singlet), and no energy is corrected for that.", "ωB97M-V": 1.05, "PBE0-D3(BJ)": 1.3, "r²SCAN-D4": 1.41, "B2GP-PLYP-D3(BJ)": 1.32, "CCSD(T)": 1.16}, {"member": "e⁻ + HfBr4 → HfBr3 + Br⁻", "ωB97M-V": 1.2, "PBE0-D3(BJ)": 1.25, "r²SCAN-D4": 1.24, "B2GP-PLYP-D3(BJ)": 1.39, "CCSD(T)": 1.24}], "agreement": {"margin": 0.05, "all methods": {"on_each_member's_sign": {"agree": 4, "disagree": 0}, "on_each_pair's_order": {"agree": 2, "disagree": 1, "too_close_to_tell": 3}}, "PBE0-D3(BJ) against ωB97M-V": {"on_each_member's_sign": {"agree": 4, "disagree": 0}, "on_each_pair's_order": {"agree": 4, "disagree": 0, "too_close_to_tell": 2}, "mean_difference": 0.103, "mean_absolute_difference_as_percent_of_the_mean_size": 9.0, "mean_absolute_difference_in_changes_between_members_as_percent_of_their_mean_size": 63.5}, "r²SCAN-D4 against ωB97M-V": {"on_each_member's_sign": {"agree": 4, "disagree": 0}, "on_each_pair's_order": {"agree": 3, "disagree": 1, "too_close_to_tell": 2}, "mean_difference": 0.152, "mean_absolute_difference_as_percent_of_the_mean_size": 13.3, "mean_absolute_difference_in_changes_between_members_as_percent_of_their_mean_size": 109.4}, "B2GP-PLYP-D3(BJ) against ωB97M-V": {"on_each_member's_sign": {"agree": 4, "disagree": 0}, "on_each_pair's_order": {"agree": 4, "disagree": 0, "too_close_to_tell": 2}, "mean_difference": 0.177, "mean_absolute_difference_as_percent_of_the_mean_size": 15.5, "mean_absolute_difference_in_changes_between_members_as_percent_of_their_mean_size": 55.2}, "CCSD(T) against ωB97M-V": {"on_each_member's_sign": {"agree": 4, "disagree": 0}, "on_each_pair's_order": {"agree": 4, "disagree": 0, "too_close_to_tell": 2}, "mean_difference": 0.045, "mean_absolute_difference_as_percent_of_the_mean_size": 6.6, "mean_absolute_difference_in_changes_between_members_as_percent_of_their_mean_size": 58.3}}}, {"quantity": "the threshold at 0 K of dissociative ionisation, in eV", "methods_and_checks": ["A threshold is the least energy that an electron has to bring for the parts at rest, with no barrier or resonance calculated, and a negative one means that the step gives out energy. Single points in PySCF, in a triple-zeta basis with diffuse functions (quadruple zeta for CCSD(T)), on ωB97X-D3(BJ) structures, with a shared spin–orbit shift and, unless the value is vertical, zero-point energy. A member may never have been made. Each ion has the lowest form that any start reached. Other isomers weren't searched for, and may lie lower. The check that follows covers only the members that are marked as within it. On 16 measured thresholds of dissociative ionisation (of halomethanes, three hydrides and three carbonyls), ωB97M-V is off by a mean of 0.25 eV (2.1%), which passes the limit of 3% that was set beforehand, as do its trends."], "members": [{"member": "e⁻ + HfBr → Hf⁺ + Br + 2 e⁻", "note": "The spin–orbit shift, which is only rough for a transition metal's ions, is 0.28 eV for this value. In the reference determinant of B2GP-PLYP-D3(BJ), HfBr is a mixture of spins (⟨S²⟩ is 0.94, against 0.75 for a pure doublet), which makes B2GP-PLYP-D3(BJ) less sure. Its own record has more doubts.", "ωB97M-V": 10.72, "PBE0-D3(BJ)": 10.91, "r²SCAN-D4": 10.97, "B2GP-PLYP-D3(BJ)": 10.9, "CCSD(T)": 10.81}, {"member": "e⁻ + HfBr2 → HfBr⁺ + Br + 2 e⁻", "note": "In ωB97M-V, HfBr2 is a mixture of spins (⟨S²⟩ is 0.19, against 0.00 for a pure singlet), and no energy is corrected for that. In ωB97M-V, HfBr⁺ is a mixture of spins (⟨S²⟩ is 0.40, against 0.00 for a pure singlet), and no energy is corrected for that.", "ωB97M-V": 11.45, "PBE0-D3(BJ)": 11.46, "r²SCAN-D4": 11.53, "B2GP-PLYP-D3(BJ)": 11.53, "CCSD(T)": 11.51}, {"member": "e⁻ + HfBr3 → HfBr2⁺ + Br + 2 e⁻", "ωB97M-V": 11.85, "PBE0-D3(BJ)": 11.85, "r²SCAN-D4": 11.98, "B2GP-PLYP-D3(BJ)": 11.88, "CCSD(T)": 11.92}, {"member": "e⁻ + HfBr4 → HfBr3⁺ + Br + 2 e⁻", "ωB97M-V": 12.05, "PBE0-D3(BJ)": 12.05, "r²SCAN-D4": 12.14, "B2GP-PLYP-D3(BJ)": 12.13, "CCSD(T)": 12.1}], "agreement": {"margin": 0.05, "all methods": {"on_each_member's_sign": {"agree": 4, "disagree": 0}, "on_each_pair's_order": {"agree": 6, "disagree": 0}}, "PBE0-D3(BJ) against ωB97M-V": {"on_each_member's_sign": {"agree": 4, "disagree": 0}, "on_each_pair's_order": {"agree": 6, "disagree": 0}, "mean_difference": 0.05, "mean_absolute_difference_as_percent_of_the_mean_size": 0.4, "mean_absolute_difference_in_changes_between_members_as_percent_of_their_mean_size": 13.2}, "r²SCAN-D4 against ωB97M-V": {"on_each_member's_sign": {"agree": 4, "disagree": 0}, "on_each_pair's_order": {"agree": 6, "disagree": 0}, "mean_difference": 0.138, "mean_absolute_difference_as_percent_of_the_mean_size": 1.2, "mean_absolute_difference_in_changes_between_members_as_percent_of_their_mean_size": 12.5}, "B2GP-PLYP-D3(BJ) against ωB97M-V": {"on_each_member's_sign": {"agree": 4, "disagree": 0}, "on_each_pair's_order": {"agree": 6, "disagree": 0}, "mean_difference": 0.0925, "mean_absolute_difference_as_percent_of_the_mean_size": 0.8, "mean_absolute_difference_in_changes_between_members_as_percent_of_their_mean_size": 10.3}, "CCSD(T) against ωB97M-V": {"on_each_member's_sign": {"agree": 4, "disagree": 0}, "on_each_pair's_order": {"agree": 6, "disagree": 0}, "mean_difference": 0.0675, "mean_absolute_difference_as_percent_of_the_mean_size": 0.6, "mean_absolute_difference_in_changes_between_members_as_percent_of_their_mean_size": 3.0}}}, {"quantity": "the threshold at 0 K of dissociative attachment, with the electron on what remains, in eV", "methods_and_checks": ["A threshold is the least energy that an electron has to bring for the parts at rest, with no barrier or resonance calculated, and a negative one means that the step gives out energy. Single points in PySCF, in a triple-zeta basis with diffuse functions (quadruple zeta for CCSD(T)), on ωB97X-D3(BJ) structures, with a shared spin–orbit shift and, unless the value is vertical, zero-point energy. A member may never have been made. Each ion has the lowest form that any start reached. Other isomers weren't searched for, and may lie lower. Thresholds of attachment aren't checked against measurements."], "members": [{"member": "e⁻ + HfBr2 → HfBr⁻ + Br", "note": "In ωB97M-V, HfBr2 is a mixture of spins (⟨S²⟩ is 0.19, against 0.00 for a pure singlet), and no energy is corrected for that.", "ωB97M-V": 3.98, "PBE0-D3(BJ)": 3.92, "r²SCAN-D4": 3.99, "B2GP-PLYP-D3(BJ)": 4.06, "CCSD(T)": 3.91}, {"member": "e⁻ + HfBr3 → HfBr2⁻ + Br", "ωB97M-V": 2.93, "PBE0-D3(BJ)": 3.21, "r²SCAN-D4": 3.44, "B2GP-PLYP-D3(BJ)": 3.13, "CCSD(T)": 2.97}, {"member": "e⁻ + HfBr4 → HfBr3⁻ + Br", "ωB97M-V": 3.05, "PBE0-D3(BJ)": 3.28, "r²SCAN-D4": 3.36, "B2GP-PLYP-D3(BJ)": 3.27, "CCSD(T)": 3.0}], "agreement": {"margin": 0.05, "all methods": {"on_each_member's_sign": {"agree": 3, "disagree": 0}, "on_each_pair's_order": {"agree": 2, "disagree": 1}}, "PBE0-D3(BJ) against ωB97M-V": {"on_each_member's_sign": {"agree": 3, "disagree": 0}, "on_each_pair's_order": {"agree": 3, "disagree": 0}, "mean_difference": 0.15, "mean_absolute_difference_as_percent_of_the_mean_size": 5.7, "mean_absolute_difference_in_changes_between_members_as_percent_of_their_mean_size": 32.4}, "r²SCAN-D4 against ωB97M-V": {"on_each_member's_sign": {"agree": 3, "disagree": 0}, "on_each_pair's_order": {"agree": 2, "disagree": 1}, "mean_difference": 0.277, "mean_absolute_difference_as_percent_of_the_mean_size": 8.3, "mean_absolute_difference_in_changes_between_members_as_percent_of_their_mean_size": 47.6}, "B2GP-PLYP-D3(BJ) against ωB97M-V": {"on_each_member's_sign": {"agree": 3, "disagree": 0}, "on_each_pair's_order": {"agree": 3, "disagree": 0}, "mean_difference": 0.167, "mean_absolute_difference_as_percent_of_the_mean_size": 5.0, "mean_absolute_difference_in_changes_between_members_as_percent_of_their_mean_size": 13.3}, "CCSD(T) against ωB97M-V": {"on_each_member's_sign": {"agree": 3, "disagree": 0}, "on_each_pair's_order": {"agree": 2, "disagree": 0, "too_close_to_tell": 1}, "mean_difference": -0.0267, "mean_absolute_difference_as_percent_of_the_mean_size": 1.6, "mean_absolute_difference_in_changes_between_members_as_percent_of_their_mean_size": 10.5}}}]}